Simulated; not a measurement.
{"formula": "HfZr2Ni4Bi2Sb2", "space_group": "I-42m", "property": "band gap", "method": {"name": "HSE06, without phonons or spin–orbit coupling, but for the values that name the coupling", "program": "dft", "known_error": "In our tests on eight compounds of Cr, Fe, Co or Ni without moments, HSE06's gap was always wider than the measured one, by 0.5 to 2.3 eV, about as much as it lay above plain r²SCAN's."}, "notes": ["HSE06's band edges were sought on its k-mesh, at points where the ground state's bands lie at or near their edges, and where its own levels pointed to a narrower gap. So a place that symmetry doesn't fix is usually taken from those bands, and is only rough.", "The change that spin–orbit coupling makes to the gap is from HSE06 made self-consistent with it.", "Coordinates of k are in the reciprocal axes of the conventional cell."], "values": {"band_gap_eV": 0.77, "gap_type": "indirect", "valence_top_at": "Γ", "conduction_bottom_at": "zone-boundary point k = (0, 0, 1)", "least_direct_gap_eV": 1.24, "least_direct_gap_at": "near k = (0.34, 0, 1)", "band_gap_with_spin_orbit_eV": 0.68, "least_direct_gap_with_spin_orbit_eV": 1.07}, "structure": {"cell": {"a": 6.143, "c": 12.02}, "sites": [["Hf", "2a", 0, 0, 0], ["Zr", "4d", 0, 0.5, 0.25], ["Ni", "8i", 0.2359, 0.2359, 0.125], ["Bi", "4e", 0, 0, 0.2683], ["Sb", "4c", 0, 0.5, 0]], "relaxed_in": "r²SCAN", "starting_structure": "a calculated one from the Open Quantum Materials Database"}, "ground_state": {"method": "r²SCAN", "program": "dft", "energy_above_hull_meV_per_atom": 14, "band_gap_eV": 0.69, "band_gap_with_spin_orbit_eV": 0.64, "magnetic_order": "none"}, "notes_on_the_results": {"notes": ["The coupling changes the ground state's gap by at most a third, and on average narrows its direct gaps by under a third of the least one, so the bands are taken not to be inverted by it."]}, "run_times": {"this_property": ["HSE06 single point with band energies (11 atoms, 75 k-points, bands at 9 k-points): 78 s on 16 vCPUs (AMD EPYC).", "HSE06+SOC single point with band energies (11 atoms, 75 k-points, bands at 3 k-points): 5.6 min on 32 vCPUs (AMD EPYC).", "Together these used 3.3 vCPU-hours."]}}